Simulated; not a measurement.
{"material": "amorphous TiO₂ on SiGe", "family": "amorphous insulators on silicon, germanium and other cubic channels", "design": {"channel": "SiGe", "host": "Ti", "guest": null, "share": 0.2, "nitrogen": 0}, "what": "one periodic stack of amorphous TiO₂ and SiGe(001), with two interfaces", "formula": "Ti40Ge44O96Si44", "method": "A stack is periodic, with two abrupt interfaces on SiGe(001), and has no native oxide, interlayer, hydrogen or fixed charge. The insulator has just enough extra anions to take the electrons of the faces' cut bonds. The channel is an unstrained, ordered cell of eight atoms, and not a random alloy. The insulator was melted and quenched between the faces by the learned potential PET-MAD, with every mass set to 25 u, under restraints that keep the channel whole, its back bonds free of anions, the anions apart and the film unpolarised. Then r²SCAN relaxed it for up to about eight steps at one k-point, with the channel's inner planes held, and lined up the two sides by the potentials at their atoms. The insulator's edges are medians over 6 cells of the glass alone, which PET-MAD quenched and r²SCAN relaxed. They are from PBE0 with 1/ε∞ of exact exchange, in one snapshot of PET-MAD's zero-point and 300 K vibrations. The channel's edges are HSE06's at r²SCAN's lattice, with the valence edge raised as spin–orbit coupling raises r²SCAN's. The code is our DFT code, but for the channel's lattice and spin–orbit shift and the glass's ε∞, which are VASP's.", "check_against_measurements": {"summary": "This method failed its check, against internal photoemission from one group on 12 channels and photoemission from seven groups on silicon. Between channels, a change in the insulator's conduction edge over the channel's valence edge was 0.68 eV off (root mean square), where 0.5 was allowed and predicting no change gives 0.70. A change of insulator was 0.69 eV off for electrons, against 0.64, and 0.87 for holes, against 0.92. Without silica, both were about twice as far off as predicting no change. Against internal photoemission, the conduction edges of insulators other than silica lay 0.5 eV too low on silicon, on average, and 0.5 eV too high on germanium. Barriers for holes were 0.7 eV too high on average, and Al₂O₃'s and HfO₂'s on silicon 0.9 to 2.3 eV too high. Nine of the alloy channels weren't compared, SiGe among them. The channel's gap, which the barrier for electrons subtracts, is unchecked, as are the density, the permittivity and the bonds.", "properties": {}}, "caveats": ["The potential feels no long-range field, and it sets where the ions near the interface end up, and so the interface's dipole. Melting eight pairs again in r²SCAN moved their mean barriers by up to 0.7 eV, and the standard errors leave that out.", "A stack has a gap if r²SCAN gives it over 0.3 eV at its one k-point. The others are averaged in, and the mean is unsound if they are the majority.", "By our own rule, a cell is partly crystallised if its cations' strongest Bragg peak is over half a perfect crystal's. Glassy ones have 0.15 to 0.4 of it, and some lie between.", "The hybrid's gaps of these glasses can miss those of real films by about 2 eV either way. Silica's is 9.9 eV against a measured 8.9 (Afanas'ev and Stesmans, 2000)."], "this_stack": {"electron_barrier_ev": 0.653, "hole_barrier_ev": 3.126, "r2scan_gap_at_one_k_point_ev": 0.834}, "mean_of_all_stacks": {"electron_barrier_ev": 0.527, "hole_barrier_ev": 3.253, "percent_with_a_gap": 90.0}, "partly_crystallised": false, "strongest_bragg_peak_of_the_cations": 0.247, "mean_atom_of_the_channel_faces": {"bonds_to_insulator_anions": 2.0, "bonds_to_insulator_cations": 0.062, "bonds_along_the_face": 0.0, "share_with_under_four_bonds": 0.0}, "largest_force_left_ev_angstrom": 0.074, "quench_ps": 14.1, "structure_from_learned_potential": {"lattice_angstrom": [[11.106, 0.0, 0.0], [0.0, 11.106, 0.0], [0.0, 0.0, 31.241]], "sites_fractional": [["Si", 0.987, 0.9635, 0.4451], ["Ge", 0.2587, 0.2721, 0.4438], ["Si", 0.9787, 0.4737, 0.4481], ["Ge", 0.2582, 0.7695, 0.4444], ["Si", 0.4779, 0.9658, 0.4466], ["Ge", 0.7704, 0.269, 0.4416], ["Si", 0.473, 0.4731, 0.4483], ["Ge", 0.7652, 0.7715, 0.4448], ["Si", 0.1163, 0.379, 0.3996], ["Ge", 0.3795, 0.1205, 0.404], ["Si", 0.1185, 0.8703, 0.397], ["Ge", 0.3781, 0.6208, 0.4032], ["Si", 0.6158, 0.376, 0.4015], ["Ge", 0.8882, 0.1192, 0.4024], ["Si", 0.618, 0.8736, 0.3996], ["Ge", 0.8799, 0.6211, 0.4033], ["Si", 0.0034, 0.2472, 0.3559], ["Ge", 0.2466, 0.0031, 0.3567], ["Si", 0.9995, 0.7429, 0.3553], ["Ge", 0.2457, 0.5036, 0.3566], ["Si", 0.5011, 0.2459, 0.3571], ["Ge", 0.7472, 0.0032, 0.3572], ["Si", 0.501, 0.7448, 0.3563], ["Ge", 0.7443, 0.5023, 0.3576], ["Si", 0.1223, 0.125, 0.3111], ["Ge", 0.3778, 0.375, 0.3111], ["Si", 0.1223, 0.625, 0.3111], ["Ge", 0.3778, 0.875, 0.3111], ["Si", 0.6223, 0.125, 0.3111], ["Ge", 0.8778, 0.375, 0.3111], ["Si", 0.6223, 0.625, 0.3111], ["Ge", 0.8778, 0.875, 0.3111], ["Si", 0.0027, 0.0, 0.2666], ["Ge", 0.2472, 0.25, 0.2666], ["Si", 0.0027, 0.5, 0.2666], ["Ge", 0.2472, 0.75, 0.2666], ["Si", 0.5027, 0.0, 0.2666], ["Ge", 0.7472, 0.25, 0.2666], ["Si", 0.5027, 0.5, 0.2666], ["Ge", 0.7472, 0.75, 0.2666], ["Si", 0.1223, 0.375, 0.2222], ["Ge", 0.3778, 0.125, 0.2222], ["Si", 0.1223, 0.875, 0.2222], ["Ge", 0.3778, 0.625, 0.2222], ["Si", 0.6223, 0.375, 0.2222], ["Ge", 0.8778, 0.125, 0.2222], ["Si", 0.6223, 0.875, 0.2222], ["Ge", 0.8778, 0.625, 0.2222], ["Si", 0.0027, 0.25, 0.1777], ["Ge", 0.2472, 0.0, 0.1777], ["Si", 0.0027, 0.75, 0.1777], ["Ge", 0.2472, 0.5, 0.1777], ["Si", 0.5027, 0.25, 0.1777], ["Ge", 0.7472, 0.0, 0.1777], ["Si", 0.5027, 0.75, 0.1777], ["Ge", 0.7472, 0.5, 0.1777], ["Si", 0.1223, 0.125, 0.1333], ["Ge", 0.3778, 0.375, 0.1333], ["Si", 0.1223, 0.625, 0.1333], ["Ge", 0.3778, 0.875, 0.1333], ["Si", 0.6223, 0.125, 0.1333], ["Ge", 0.8778, 0.375, 0.1333], ["Si", 0.6223, 0.625, 0.1333], ["Ge", 0.8778, 0.875, 0.1333], ["Si", 0.0008, 0.0004, 0.0895], ["Ge", 0.2488, 0.2474, 0.0878], ["Si", 0.0045, 0.4927, 0.0878], ["Ge", 0.2522, 0.7487, 0.0902], ["Si", 0.505, 0.9972, 0.0876], ["Ge", 0.7472, 0.2519, 0.0905], ["Si", 0.5036, 0.4983, 0.0893], ["Ge", 0.747, 0.7531, 0.0867], ["Si", 0.1149, 0.3564, 0.0417], ["Ge", 0.3881, 0.1305, 0.0441], ["Si", 0.1291, 0.8786, 0.0484], ["Ge", 0.3863, 0.6283, 0.0457], ["Si", 0.6265, 0.3755, 0.046], ["Ge", 0.8706, 0.1237, 0.0474], ["Si", 0.6159, 0.8721, 0.039], ["Ge", 0.8844, 0.6257, 0.0456], ["Si", 0.9972, 0.2134, 0.9962], ["Ge", 0.2685, 0.9882, 0.0021], ["Si", 0.0329, 0.7329, 0.0069], ["Ge", 0.2317, 0.5148, 0.0084], ["Si", 0.5262, 0.241, 0.0007], ["Ge", 0.7275, 0.0264, 0.9982], ["Si", 0.5149, 0.7266, 0.9941], ["Ge", 0.7362, 0.5201, 0.0023], ["O", 0.3711, 0.8757, 0.4614], ["O", 0.6428, 0.3759, 0.6371], ["Ti", 0.876, 0.1558, 0.5957], ["Ti", 0.6336, 0.977, 0.6219], ["O", 0.0126, 0.9302, 0.6307], ["O", 0.4968, 0.199, 0.5449], ["O", 0.6924, 0.5376, 0.5625], ["O", 0.7996, 0.0542, 0.6385], ["Ti", 0.3691, 0.1834, 0.5802], ["O", 0.2656, 0.001, 0.9435], ["O", 0.7424, 0.4396, 0.7129], ["O", 0.9712, 0.7755, 0.8217], ["O", 0.2125, 0.7363, 0.9147], ["O", 0.0466, 0.0906, 0.9728], ["O", 0.1288, 0.6183, 0.8547], ["O", 0.7846, 0.9019, 0.7838], ["O", 0.7598, 0.3983, 0.8721], ["O", 0.7059, 0.7251, 0.4946], ["O", 0.8098, 0.9961, 0.9499], ["O", 0.1542, 0.1209, 0.8728], ["Ti", 0.6964, 0.9642, 0.7286], ["O", 0.1237, 0.3475, 0.8215], ["Ti", 0.9855, 0.5964, 0.6294], ["O", 0.5793, 0.9874, 0.6838], ["Ti", 0.1021, 0.7914, 0.8566], ["O", 0.4355, 0.7938, 0.6667], ["O", 0.8529, 0.6194, 0.7598], ["O", 0.0398, 0.528, 0.4905], ["O", 0.3568, 0.8542, 0.9936], ["O", 0.5299, 0.538, 0.4896], ["O", 0.8379, 0.3755, 0.7898], ["O", 0.1156, 0.5476, 0.7702], ["Ti", 0.9681, 0.1484, 0.7437], ["Ti", 0.4523, 0.3922, 0.7725], ["O", 0.9412, 0.2671, 0.8729], ["O", 0.6282, 0.6329, 0.9913], ["O", 0.1981, 0.2915, 0.6795], ["O", 0.697, 0.0436, 0.5693], ["O", 0.8425, 0.6602, 0.6525], ["O", 0.7118, 0.1405, 0.8447], ["O", 0.9238, 0.1553, 0.803], ["O", 0.5518, 0.0107, 0.4877], ["O", 0.7816, 0.4788, 0.9505], ["O", 0.3449, 0.2676, 0.775], ["Ti", 0.2783, 0.4788, 0.6058], ["Ti", 0.6238, 0.1176, 0.5243], ["O", 0.1811, 0.2316, 0.4912], ["O", 0.1282, 0.471, 0.6289], ["Ti", 0.4088, 0.6251, 0.6764], ["O", 0.0366, 0.0429, 0.7077], ["O", 0.4552, 0.3263, 0.968], ["Ti", 0.5614, 0.6728, 0.772], ["O", 0.2574, 0.4535, 0.8807], ["O", 0.9762, 0.2276, 0.6348], ["Ti", 0.8137, 0.265, 0.834], ["Ti", 0.3964, 0.9532, 0.6994], ["O", 0.4797, 0.9573, 0.6025], ["Ti", 0.1677, 0.5638, 0.9118], ["O", 0.0178, 0.4973, 0.9176], ["O", 0.0409, 0.7711, 0.7384], ["Ti", 0.9142, 0.982, 0.6745], ["O", 0.9718, 0.3011, 0.7211], ["Ti", 0.119, 0.6245, 0.5293], ["O", 0.3809, 0.917, 0.8837], ["O", 0.7157, 0.2072, 0.4893], ["O", 0.8747, 0.3789, 0.4619], ["O", 0.6091, 0.0471, 0.7676], ["Ti", 0.115, 0.6337, 0.7198], ["Ti", 0.2979, 0.1143, 0.7698], ["O", 0.1346, 0.1322, 0.7787], ["Ti", 0.1946, 0.4951, 0.8179], ["O", 0.9287, 0.2952, 0.9618], ["O", 0.5011, 0.7298, 0.5584], ["Ti", 0.7112, 0.7289, 0.6721], ["O", 0.2496, 0.9282, 0.6748], ["O", 0.6202, 0.1412, 0.9814], ["Ti", 0.6774, 0.9976, 0.8167], ["Ti", 0.6062, 0.637, 0.5282], ["O", 0.9852, 0.1267, 0.554], ["Ti", 0.5974, 0.4402, 0.6871], ["O", 0.9795, 0.819, 0.9698], ["O", 0.8981, 0.4521, 0.6211], ["O", 0.3704, 0.3774, 0.4626], ["O", 0.3565, 0.1186, 0.711], ["O", 0.2771, 0.4851, 0.9545], ["O", 0.4731, 0.737, 0.9439], ["Ti", 0.8783, 0.4594, 0.7426], ["O", 0.0063, 0.5116, 0.6958], ["O", 0.3516, 0.0643, 0.8248], ["Ti", 0.3923, 0.8879, 0.8189], ["O", 0.4217, 0.187, 0.6361], ["O", 0.5731, 0.3639, 0.8105], ["Ti", 0.903, 0.772, 0.7701], ["O", 0.3714, 0.2234, 0.8982], ["O", 0.4321, 0.7416, 0.7942], ["O", 0.6764, 0.8231, 0.6259], ["O", 0.8767, 0.8797, 0.4618], ["O", 0.501, 0.3225, 0.7163], ["O", 0.5081, 0.5423, 0.7388], ["Ti", 0.0505, 0.347, 0.6663], ["Ti", 0.3834, 0.3812, 0.9166], ["Ti", 0.9697, 0.9618, 0.9417], ["O", 0.2388, 0.5451, 0.5533], ["O", 0.5068, 0.46, 0.8927], ["O", 0.558, 0.9063, 0.8346], ["O", 0.592, 0.6051, 0.6673], ["O", 0.279, 0.6368, 0.7106], ["O", 0.0996, 0.7037, 0.658], ["Ti", 0.8903, 0.3974, 0.9178], ["O", 0.2564, 0.8298, 0.5917], ["Ti", 0.4135, 0.7984, 0.6021], ["O", 0.0175, 0.6543, 0.576], ["Ti", 0.0681, 0.2032, 0.8333], ["O", 0.3897, 0.4433, 0.6606], ["Ti", 0.3056, 0.0807, 0.8854], ["Ti", 0.1533, 0.8503, 0.6372], ["Ti", 0.3664, 0.273, 0.6798], ["O", 0.3061, 0.3311, 0.5828], ["O", 0.0756, 0.0004, 0.4839], ["O", 0.0244, 0.9112, 0.8914], ["O", 0.1868, 0.7344, 0.4933], ["Ti", 0.3399, 0.8319, 0.9319], ["O", 0.3502, 0.4924, 0.8008], ["O", 0.2478, 0.0839, 0.5609], ["O", 0.6343, 0.7744, 0.7317], ["Ti", 0.7532, 0.4199, 0.5972], ["O", 0.3678, 0.9399, 0.7566], ["O", 0.8234, 0.8583, 0.699], ["O", 0.1235, 0.6281, 0.9879], ["Ti", 0.1238, 0.1103, 0.5243], ["O", 0.3599, 0.6297, 0.6201], ["O", 0.2238, 0.8479, 0.8276], ["O", 0.7838, 0.2743, 0.5737], ["O", 0.8201, 0.0811, 0.7226], ["Ti", 0.621, 0.4699, 0.851], ["O", 0.6348, 0.6071, 0.8198]]}, "structure_after_r2scan": {"lattice_angstrom": [[11.106, 0.0, 0.0], [0.0, 11.106, 0.0], [0.0, 0.0, 31.241]], "sites_fractional": [["Si", 0.9884, 0.9675, 0.4432], ["Ge", 0.2607, 0.2764, 0.4422], ["Si", 0.9797, 0.4739, 0.446], ["Ge", 0.2583, 0.7738, 0.4424], ["Si", 0.4795, 0.9665, 0.4453], ["Ge", 0.7697, 0.2718, 0.4401], ["Si", 0.475, 0.476, 0.4472], ["Ge", 0.7683, 0.7757, 0.4427], ["Si", 0.1179, 0.3789, 0.3986], ["Ge", 0.3806, 0.1232, 0.4043], ["Si", 0.1194, 0.8724, 0.3959], ["Ge", 0.3779, 0.6233, 0.4031], ["Si", 0.617, 0.3778, 0.4011], ["Ge", 0.8869, 0.1223, 0.402], ["Si", 0.6194, 0.8742, 0.3989], ["Ge", 0.8812, 0.6237, 0.4028], ["Si", 0.0035, 0.2479, 0.3551], ["Ge", 0.2486, 0.0045, 0.3561], ["Si", 0.0005, 0.7444, 0.3545], ["Ge", 0.2469, 0.5042, 0.3559], ["Si", 0.5019, 0.2475, 0.3566], ["Ge", 0.7482, 0.0035, 0.3565], ["Si", 0.5013, 0.7457, 0.3558], ["Ge", 0.7457, 0.503, 0.3569], ["Si", 0.1223, 0.125, 0.3111], ["Ge", 0.3778, 0.375, 0.3111], ["Si", 0.1223, 0.625, 0.3111], ["Ge", 0.3778, 0.875, 0.3111], ["Si", 0.6223, 0.125, 0.3111], ["Ge", 0.8778, 0.375, 0.3111], ["Si", 0.6223, 0.625, 0.3111], ["Ge", 0.8778, 0.875, 0.3111], ["Si", 0.0027, 0.0, 0.2666], ["Ge", 0.2472, 0.25, 0.2666], ["Si", 0.0027, 0.5, 0.2666], ["Ge", 0.2472, 0.75, 0.2666], ["Si", 0.5027, 0.0, 0.2666], ["Ge", 0.7472, 0.25, 0.2666], ["Si", 0.5027, 0.5, 0.2666], ["Ge", 0.7472, 0.75, 0.2666], ["Si", 0.1223, 0.375, 0.2222], ["Ge", 0.3778, 0.125, 0.2222], ["Si", 0.1223, 0.875, 0.2222], ["Ge", 0.3778, 0.625, 0.2222], ["Si", 0.6223, 0.375, 0.2222], ["Ge", 0.8778, 0.125, 0.2222], ["Si", 0.6223, 0.875, 0.2222], ["Ge", 0.8778, 0.625, 0.2222], ["Si", 0.0027, 0.25, 0.1777], ["Ge", 0.2472, 0.0, 0.1777], ["Si", 0.0027, 0.75, 0.1777], ["Ge", 0.2472, 0.5, 0.1777], ["Si", 0.5027, 0.25, 0.1777], ["Ge", 0.7472, 0.0, 0.1777], ["Si", 0.5027, 0.75, 0.1777], ["Ge", 0.7472, 0.5, 0.1777], ["Si", 0.1223, 0.125, 0.1333], ["Ge", 0.3778, 0.375, 0.1333], ["Si", 0.1223, 0.625, 0.1333], ["Ge", 0.3778, 0.875, 0.1333], ["Si", 0.6223, 0.125, 0.1333], ["Ge", 0.8778, 0.375, 0.1333], ["Si", 0.6223, 0.625, 0.1333], ["Ge", 0.8778, 0.875, 0.1333], ["Si", 0.9988, 0.0012, 0.0896], ["Ge", 0.2483, 0.2486, 0.0878], ["Si", 0.0029, 0.4932, 0.0877], ["Ge", 0.2521, 0.7504, 0.0895], ["Si", 0.502, 0.9989, 0.0866], ["Ge", 0.7466, 0.2527, 0.0905], ["Si", 0.502, 0.5002, 0.0889], ["Ge", 0.7466, 0.7535, 0.0866], ["Si", 0.1142, 0.3565, 0.0407], ["Ge", 0.3847, 0.1337, 0.0423], ["Si", 0.126, 0.88, 0.0478], ["Ge", 0.3854, 0.63, 0.0435], ["Si", 0.6256, 0.3762, 0.0458], ["Ge", 0.8702, 0.1259, 0.0464], ["Si", 0.6159, 0.8731, 0.0384], ["Ge", 0.8844, 0.6268, 0.0448], ["Si", 0.9974, 0.2135, 0.9951], ["Ge", 0.2604, 0.9934, 0.0011], ["Si", 0.0334, 0.7334, 0.0058], ["Ge", 0.2309, 0.5141, 0.0077], ["Si", 0.5268, 0.2436, 0.9996], ["Ge", 0.7268, 0.0283, 0.9981], ["Si", 0.5218, 0.7252, 0.9935], ["Ge", 0.737, 0.5179, 0.0024], ["O", 0.3707, 0.8791, 0.4603], ["O", 0.6456, 0.3856, 0.6352], ["Ti", 0.8733, 0.1658, 0.5914], ["Ti", 0.6386, 0.9914, 0.621], ["O", 0.0189, 0.9407, 0.6281], ["O", 0.4932, 0.2049, 0.5404], ["O", 0.7011, 0.5511, 0.5624], ["O", 0.8069, 0.0658, 0.6376], ["Ti", 0.3674, 0.1971, 0.5767], ["O", 0.2695, 0.0115, 0.9417], ["O", 0.746, 0.4533, 0.7105], ["O", 0.9726, 0.7932, 0.8157], ["O", 0.2186, 0.74, 0.9139], ["O", 0.0474, 0.0877, 0.9729], ["O", 0.1203, 0.6275, 0.8542], ["O", 0.7831, 0.9193, 0.7812], ["O", 0.765, 0.4133, 0.869], ["O", 0.7082, 0.7291, 0.4928], ["O", 0.8092, 0.9968, 0.9493], ["O", 0.1491, 0.1226, 0.8691], ["Ti", 0.7036, 0.9836, 0.7271], ["O", 0.1336, 0.3599, 0.8191], ["Ti", 0.9919, 0.6121, 0.6274], ["O", 0.5843, 0.0028, 0.6817], ["Ti", 0.0976, 0.7986, 0.8534], ["O", 0.4417, 0.807, 0.6632], ["O", 0.8574, 0.6376, 0.754], ["O", 0.0426, 0.5277, 0.4886], ["O", 0.3418, 0.8562, 0.9917], ["O", 0.5332, 0.54, 0.489], ["O", 0.8501, 0.3947, 0.7866], ["O", 0.1231, 0.5667, 0.7694], ["Ti", 0.9758, 0.1665, 0.74], ["Ti", 0.4568, 0.4053, 0.7706], ["O", 0.9459, 0.2806, 0.8688], ["O", 0.6294, 0.6282, 0.9879], ["O", 0.2008, 0.306, 0.6743], ["O", 0.7057, 0.0663, 0.5693], ["O", 0.848, 0.6748, 0.6504], ["O", 0.7181, 0.1573, 0.8411], ["O", 0.929, 0.1727, 0.7989], ["O", 0.5556, 0.0061, 0.4872], ["O", 0.7851, 0.4766, 0.9505], ["O", 0.3549, 0.2766, 0.7752], ["Ti", 0.2823, 0.4948, 0.6024], ["Ti", 0.6216, 0.1203, 0.5221], ["O", 0.1784, 0.2402, 0.4899], ["O", 0.1318, 0.4858, 0.625], ["Ti", 0.4149, 0.6399, 0.6738], ["O", 0.0431, 0.0604, 0.7036], ["O", 0.4601, 0.3269, 0.9647], ["Ti", 0.564, 0.6857, 0.7702], ["O", 0.2648, 0.4737, 0.8786], ["O", 0.9806, 0.2383, 0.6298], ["Ti", 0.8182, 0.2834, 0.8305], ["Ti", 0.4014, 0.971, 0.6973], ["O", 0.4896, 0.9681, 0.5989], ["Ti", 0.1696, 0.5732, 0.9121], ["O", 0.0203, 0.5013, 0.9169], ["O", 0.0463, 0.7885, 0.7338], ["Ti", 0.9222, 0.9928, 0.6721], ["O", 0.9736, 0.3167, 0.7158], ["Ti", 0.1181, 0.6301, 0.5262], ["O", 0.3795, 0.9253, 0.8818], ["O", 0.7124, 0.2105, 0.4883], ["O", 0.8744, 0.3812, 0.4604], ["O", 0.6119, 0.0654, 0.7651], ["Ti", 0.1214, 0.6477, 0.7184], ["Ti", 0.3022, 0.1269, 0.7676], ["O", 0.1384, 0.1488, 0.7746], ["Ti", 0.1993, 0.5095, 0.8177], ["O", 0.9346, 0.2904, 0.9577], ["O", 0.5068, 0.7391, 0.5558], ["Ti", 0.7159, 0.7412, 0.6712], ["O", 0.2548, 0.9425, 0.6725], ["O", 0.621, 0.1433, 0.9805], ["Ti", 0.6776, 0.0142, 0.8146], ["Ti", 0.6105, 0.6423, 0.5263], ["O", 0.9792, 0.1335, 0.5496], ["Ti", 0.5997, 0.4519, 0.6849], ["O", 0.9765, 0.8147, 0.9678], ["O", 0.9055, 0.4621, 0.6232], ["O", 0.3711, 0.3817, 0.4617], ["O", 0.3596, 0.1344, 0.7086], ["O", 0.2749, 0.4831, 0.9533], ["O", 0.4787, 0.7486, 0.9438], ["Ti", 0.8844, 0.4758, 0.7384], ["O", 0.0157, 0.5278, 0.694], ["O", 0.3481, 0.0709, 0.8226], ["Ti", 0.3908, 0.8998, 0.8185], ["O", 0.4223, 0.1971, 0.6324], ["O", 0.5814, 0.3782, 0.8074], ["Ti", 0.9052, 0.7903, 0.7636], ["O", 0.3619, 0.2341, 0.8947], ["O", 0.4352, 0.7561, 0.7912], ["O", 0.6825, 0.8375, 0.6254], ["O", 0.8786, 0.8841, 0.4606], ["O", 0.5009, 0.3358, 0.7136], ["O", 0.5118, 0.5555, 0.7363], ["Ti", 0.0501, 0.3599, 0.6605], ["Ti", 0.3848, 0.3877, 0.9152], ["Ti", 0.9676, 0.9603, 0.9416], ["O", 0.2451, 0.5603, 0.55], ["O", 0.5095, 0.4656, 0.8903], ["O", 0.5576, 0.9246, 0.8325], ["O", 0.5978, 0.6168, 0.6646], ["O", 0.2847, 0.6501, 0.7078], ["O", 0.1078, 0.7166, 0.6545], ["Ti", 0.8934, 0.4018, 0.9169], ["O", 0.263, 0.8443, 0.5888], ["Ti", 0.4199, 0.8101, 0.5989], ["O", 0.0173, 0.6638, 0.5731], ["Ti", 0.0717, 0.2164, 0.8304], ["O", 0.3953, 0.4569, 0.6573], ["Ti", 0.3004, 0.0867, 0.8848], ["Ti", 0.1617, 0.8636, 0.6347], ["Ti", 0.3674, 0.2876, 0.6755], ["O", 0.3096, 0.3465, 0.5798], ["O", 0.0789, 0.0062, 0.4817], ["O", 0.0239, 0.9125, 0.8907], ["O", 0.1801, 0.7425, 0.491], ["Ti", 0.3425, 0.8383, 0.9316], ["O", 0.3546, 0.5057, 0.7986], ["O", 0.2447, 0.0967, 0.5601], ["O", 0.6381, 0.7848, 0.7293], ["Ti", 0.7606, 0.4343, 0.5973], ["O", 0.3721, 0.9541, 0.7536], ["O", 0.8311, 0.8712, 0.6994], ["O", 0.1248, 0.6298, 0.986], ["Ti", 0.1222, 0.1181, 0.5219], ["O", 0.3655, 0.6434, 0.6173], ["O", 0.2238, 0.8531, 0.8254], ["O", 0.7933, 0.2947, 0.5711], ["O", 0.8265, 0.0969, 0.7206], ["Ti", 0.6234, 0.4831, 0.8492], ["O", 0.6359, 0.6218, 0.8187]]}, "definitions": "The barrier for holes is the channel's valence edge less the insulator's, and that for electrons is the insulator's conduction edge less the channel's. By our own rule, the glass's valence edge passes over one filled level for every 20 anions, which in oxides usually puts it 0.2 to 0.7 eV under the highest, and with nitrogen can put it further. Its conduction edge passes over up to as many empty levels that are spread over fewer than ten atoms.", "run_times": ["r²SCAN and HSE06 on the channel's crystal in our DFT code (8 atoms): 40 s on 16 vCPUs (AMD EPYC).", "melt, quench and vibrations of the glass with PET-MAD, 6 runs (105 atoms): 1,273 to 3,228 s each on 4 vCPUs (AMD EPYC, Intel Xeon).", "r²SCAN relaxation of the glass in our DFT code, 6 runs (105 atoms): 143 to 1,404 s each on 16 vCPUs (AMD EPYC, Intel Xeon).", "levels of the glass in our DFT code, once with HSE06 and twice with dielectric-dependent PBE0, 6 runs (105 atoms): 282 to 732 s each on 16 vCPUs (AMD EPYC).", "melt and quench of the insulator on the channel with PET-MAD, 10 runs (224 atoms): 685 to 1,403 s each on 16 vCPUs (AMD EPYC, Intel Xeon).", "r²SCAN relaxation of the stack in our DFT code, 10 runs (224 atoms): 160 to 587 s each on 16 vCPUs (AMD EPYC, Intel Xeon)."]}